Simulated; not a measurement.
{"formula": "MgSiO3", "space_group": "R-3", "property": "point defect", "of": {"defect": "Li on Mg's site"}, "method": {"name": "HSE06 supercell at one k-point, with the atoms held where r²SCAN left them after a search in PBEsol, and corrected for its size", "program": "VASP 6.6.1, with our DFT code for the band gap and the permittivities, and pydefect 0.10.1 for the correction", "known_error": "Only two deep acceptors' levels were checked, which were 0.06 and 0.13 eV deeper than measured; it binds localised holes less deeply than our study in r²SCAN, by up to 2 eV in the widest gaps."}, "notes": ["Charges from +3 to −1 were calculated, in a supercell of 80 atoms whose images lie 9.5 Å apart. There, at one mean-value k-point, away from Γ, VASP relaxed 18 defect structures with PBEsol, and then, with r²SCAN, the best at each charge that the defect held. A relaxation stops, often at its first step in the second functional, once it is predicted to gain under 4 meV more in the first or 8 meV in the second, and that gain is counted. One that runs out of steps may have up to 50 meV left. The size correction (after Kumagai and Oba) uses a static permittivity of 9.2 to 9.3 by axis.", "This Li has no valence electron left to give once the defect's charge is −1, so at +1 the further holes are on the host's atoms. Only the nearest neighbours are listed, so longer bonds may be left out.", "The remaining notes are on the crystal's structure and ground state.", "The gap in r²SCAN is typically 20 to 30% too narrow, by our tests."], "caution": "Some of these results are doubtful; see the notes after them.", "structure": {"cell": {"a": 4.731, "c": 13.562}, "sites": [["Mg", "6c", 0, 0, 0.1404], ["Si", "6c", 0, 0, 0.3422], ["O", "18f", 0.0113, 0.3807, 0.9264]], "relaxed_in": "r²SCAN", "starting_structure": "a calculated one from the Materials Project"}, "values": {"host_band_gap_eV": 8.13, "stable_charges": [1, 0, -1], "further_charges_may_be_stable": true, "transition_levels": [{"charges": "+1/0", "above_valence_band_eV": 0.68, "below_conduction_band_eV": 7.45}, {"charges": "0/-1", "above_valence_band_eV": 0.83, "below_conduction_band_eV": 7.31}]}, "ground_state": {"method": "r²SCAN", "program": "our DFT code", "energy_above_hull_meV_per_atom": 109, "magnetic_order": "none"}, "notes_on_the_results": {"notes": ["VASP then ran HSE06 on three of the defect's structures and on the perfect cell, with the atoms held. Those are the states that were stable in r²SCAN or might become so, and the hybrid hasn't tested any other charge. The valence-band top is the perfect cell's highest level, moved by r²SCAN's step from its k-point to the true top, and the gap of 8.1 eV is HSE06's by our DFT code.", "As the Fermi level rises through the gap, the defect's charge goes from +1 to 0, then −1. (+1/0) lies 0.68 eV above the valence-band top and 7.45 eV below the conduction-band bottom. (0/−1) lies 0.83 eV above the valence-band top and 7.31 eV below the conduction-band bottom.", "Counting from the valence-band top, the study from r²SCAN's energies, in the same gap, has (0/−1) at 1.67 eV. That study's energy at a charge of 0 isn't plain r²SCAN's, whose self-interaction tends to spread a carrier. The trapped hole's energy is taken from its orbital, as calculated in the same structure without that carrier.", "At a charge of −1, it has 6 O at 1.95 to 2.29 Å, where Mg had 6 O at 1.99 to 2.17 Å. At a charge of 0, with one unpaired electron and 70% of the atoms' spin on one O, it has 3 O at 1.86 to 1.92 Å, where Mg had 6 O at 1.99 to 2.17 Å (of which 3 O are now 2.39 to 2.57 Å away), and lies 0.3 Å off the site. At a charge of +1, it has 6 O at 1.94 to 2.27 Å, where Mg had 6 O at 1.99 to 2.17 Å, and one O atom has moved 0.9 Å off its site, and two O have formed a bond of 1.55 Å.", "At a charge of +1, HSE06 leaves a force of 1.3 eV/Å, net of any in the perfect cell, on an atom, so that state might gain up to some tenths of an eV by relaxing. With self-interaction taken out, the study in r²SCAN traps a hole 1.67 eV from the valence-band top, at a charge of 0. Methods can differ by half an eV or more on such a carrier, even on one structure.", "No starting structure put a second hole into the first one's distortion, so a state with two may lie lower than any here, which would deepen its level or add one.", "The charge 0 is stable by only 0.07 eV, which is within this method's error, so it may not be stable at all. In the study in r²SCAN, the last hole at a charge of +1 is bound hardly more deeply, if at all, than one that traps itself in the perfect crystal, which gains 0.93 eV with its self-interaction avoided. So it may belong or pass to the host, and that charge may not be stable. HSE06 often makes so wide a gap too narrow, by a few tenths of an eV or, in the widest, by over 2 eV, so levels may lie further from one edge or both than is given, and one just inside the true gap may be missed.", "The remaining notes are on the crystal's structure and ground state.", "The crystal lies 109 meV per atom above another structure of this formula, a measured one (COD 1548551) in space group P2_1/c."]}, "run_times": {"this_property": ["Our DFT code, r²SCAN single point (10 atoms, 100 k-points): 5 s on 4 vCPUs (AMD EPYC).", "Our DFT code, HSE06 single point with band energies (10 atoms, 4×4×4 k-mesh, bands at 1 k-point): 11 s on 16 vCPUs (AMD EPYC).", "Our DFT code, r²SCAN single point with band energies (10 atoms, 6×6×6 k-mesh, bands at 4 k-points): 7 s on 4 vCPUs (AMD EPYC).", "Our DFT code, r²SCAN DFPT Γ-point phonons, permittivity and Born charges with their ground state (10 atoms, 100 k-points, further k-points of its own for the field's response): 11 s on 16 vCPUs (AMD EPYC).", "pydefect, finite-size charge corrections, 27 runs: 2 to 3 s each on 4 vCPUs (AMD EPYC), summing to 58 s.", "Its runs, timed or not, include those on the perfect crystal, and the semilocal search for the defect's structures."]}}